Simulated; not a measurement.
{"fragment": "Al(CH3CH(CH2)CH3)3", "formula": "AlC12H27", "covered_by": "Me-amd*, 4 in the cell, or 2.4 a nm²", "abbreviations": {"CH3CH(CH2)CH3": "isobutyl, C4H9", "Me-amd": "N,N'-dimethylacetamidinate, C4H9N2"}, "face": "NiAl(110)", "about": "Part of a network of reactions for the thermal atomic layer deposition of NiAl on itself. The slab was cut from the crystal at rev-vdW-DF2's lattice (a = 2.881 Å), and is 6.2 Å thick, with its lowest 50% of atoms held and Al and Ni outermost. In rev-vdW-DF2 it had the lowest surface energy of 8 endings of 5 low-index faces that aren't polar, each in its smallest cell, at chemical potentials midway between those of the film's equilibria with its two neighbouring solids. In rev-vdW-DF2's tests of this slab with Cl, CO and an adatom, a finer k-mesh than the energies' moved an energy of adsorption by up to 0.02 eV (1.2%), a wider cell (where the site was the same) by 0.01 eV (1.1%), and more held layers by 0.04 eV (2.9%), where the percentages are of those energies' mean size.", "method": "Plane-wave PAW DFT in our DFT code. rev-vdW-DF2 made the structures and vibrations, from starts that learned potentials proposed, and r²SCAN+rVV10, optB88-vdW and RPBE are single points on those structures. optB88-vdW is close kin to rev-vdW-DF2, so their agreement shows little. RPBE has no dispersion, so it binds large fragments too weakly, to the slab and to each other. A star marks what is adsorbed. Energies are electronic, with no zero-point energy unless they say so. PET-MAD ran with D3 dispersion. The slab is Al56Ni56, with its lowest 56 atoms held, in a cell of 1.64 nm² by 30 Å, with a dipole correction. Its k-mesh is 2×2 shifted for structures and 3×3 for energies, which are extrapolated from a Gaussian smearing of 0.2 eV. Each energy had a search for lower electronic states. rev-vdW-DF2's also tested for a magnet, and the other methods have spin only where it found one. In a bond or a structure the slab's atoms are marked (s) and the layer's (l), and z is from the slab's highest atom under the layer alone. Atoms count as bonded within 1.22 times the sum of their covalent radii plus 0.1 Å, and hollows of different stacking aren't told apart. Wavenumbers are with the slab held still, so by the reduced mass the stretch of a bond to one of its atoms is too low, by up to about half where that atom is much the lighter. The layer is held still too, so the stretch of a heavy atom's bond to one of its light atoms can be several times too low. The layer's copies are spectators, and whatever the equation names is added to them. Every structure has that same count, which stay whole on the slab but are arranged anew, and its energy is taken against the layer alone, as its own search arranged it, which needn't be the lowest way. What is added can squeeze the spectators into the rest of a small cell, which can cost more than on a wide face at this coverage. Only a metal atom that is added, bare or in a complex, may bond to spectators, and not if one of its ligands is their like. Any other bond to one counts as another species, and so as another step. Whether such a layer would form, or last at a process's temperature, isn't tested here.", "the_layer_alone_in_rev-vdW-DF2": {"copies_by_their_bonds": {"N to 1 Al (×2)": 4}}, "known_errors": ["Against 9 binding energies of H, O and small molecules on Ru, Rh and Ir, derived from measurements, the mean absolute error was 0.33 eV (29% of the mean size) in rev-vdW-DF2, 0.49 (43%) in r²SCAN+rVV10, 0.33 (29%) in optB88-vdW and 0.29 (25%) in RPBE. In rev-vdW-DF2, all of them were too strong. RPBE's error is mostly that of NH₃ and two alkanes, which it binds too weakly or not at all. In rev-vdW-DF2, 7 differences between them of over 0.2 eV (0.61 on average) were 25% off, and 100% had the right sign. So rev-vdW-DF2 missed our pass mark (0.2 eV and 25%, with differences under 50% off and 85% right in sign). Trends between faces are barely tested. No measured case had a halogen, a precursor or a large ligand, or was on Mo or a compound.", "In all 26 whole reactions that were checked against tabulated enthalpies (of metal halides, carbonyls and RuO₄), all four methods put the way from the gaseous precursor to the film too far uphill, by a mean 1.6 to 1.9 eV a molecule (47% to 57% of the mean size). Their spread doesn't show this error, and how it's shared among the steps is unknown.", "That check is of clean faces. Among spectators only two values were checked, water's binding among O on Ru and CO's barrier to burning among O on Rh (with 0.44 of a layer, against the measured 0.5), and the mean absolute error was 0.18 eV (20% of the mean size) in rev-vdW-DF2, 0.33 (37%) in r²SCAN+rVV10, 0.18 (21%) in optB88-vdW and 0.27 (30%) in RPBE. These are too few for a pass.", "A lower arrangement may exist. A fragment that is no step's reactant has seldom had such a start.", "Of 161 random states and tops on covered faces, a search twice as long from another seed found one lower by over 0.1 eV for 29 (18%), by 1.12 eV at most, and only a higher one for 25. It found one for 1 of the 2 that had none.", "In 14 random cases with no spin in the narrower cells, VASP's r²SCAN+rVV10 gave the saddles' heights over their two ends within 0.008 eV of this program's on average (1.0% of their mean size), and 0.04 eV at worst."], "search": "The learned potential PET-MAD relaxed 56 starts, and then 32 changes to the lowest. The starts brought the free molecule down onto the layer or into a hole in it, or took its poses from the clean face, so a lower form may lie behind a barrier. One more had DFT's state on the clean face, held while the spectators settled. Some were set aside, as it broke up (7 starts). Another learned potential relaxed the lowest again. DFT relaxed 6 of the proposed structures.", "reaction": "Al(CH3CH(CH2)CH3)3(g) → Al(CH3CH(CH2)CH3)3*", "its_energy_eV": {"covered": {"rev-vdW-DF2": -0.76, "r²SCAN+rVV10": -0.76, "optB88-vdW": -1.12, "RPBE": 0.66, "range": "1.78 eV, 216% of their mean size (0.36 eV without RPBE)", "signs": "differ, but only by RPBE's"}, "clean": {"rev-vdW-DF2": -1.25, "r²SCAN+rVV10": -1.38, "optB88-vdW": -1.36, "RPBE": 0.62}}, "rise_from_the_clean_face_eV": {"rev-vdW-DF2": 0.49, "r²SCAN+rVV10": 0.62, "optB88-vdW": 0.25, "RPBE": 0.04, "range": "0.58 eV, 166% of their mean size (0.37 eV without RPBE)", "signs": "agree"}, "in_rev-vdW-DF2": {"bonded": "it lies clear of the slab", "bonded_on_the_clean_face": "Al to 2 Al and 2 Ni; C to 1 Al", "bonds_to_the_slab_Å": "none, and the nearest contact is 3.09 Å", "own_bonds_Å": {"Al1–C2": 1.98, "C2–C5": 1.54, "C5–C7": 1.53, "C5–C11": 1.53, "Al1–C15": 1.99, "C15–C18": 1.54, "C18–C20": 1.53, "C18–C24": 1.53, "Al1–C28": 1.99, "C28–C31": 1.54, "C31–C33": 1.53, "C31–C37": 1.53}, "bader_charge_e": -0.05, "bader_charges_e": {"Al1": 2.21, "C2": -0.68, "C5": 0.09, "C7": 0.03, "C11": 0.02, "C15": -0.69, "C18": 0.08, "C20": 0.02, "C24": -0.0, "C28": -0.68, "C31": 0.09, "C33": 0.02, "C37": 0.02}, "work_function_eV": {"the_layer_alone": 2.74, "with_it": 3.0}, "wavenumbers_cm-1": "3 19 31 38 39 48 57 63 66 75 88 94 106 120 132 179 200 224 236 240 259 265 272 287 302 340 359 367 374 389 402 419 455 542 578 619 643 669 704 788 802 806 893 897 897 928 929 932 936 937 940 988 994 1000 1008 1043 1054 1143 1145 1149 1157 1157 1160 1179 1185 1190 1291 1300 1305 1308 1308 1312 1342 1342 1344 1360 1361 1363 1384 1386 1391 1418 1429 1432 1433 1435 1437 1440 1446 1448 1450 1451 1453 2855 2870 2872 2875 2889 2891 2903 2904 2911 2913 2916 2920 2925 2927 2945 2955 2966 2969 2978 2984 2984 2991 2991 2994 2994 2997 3005", "to_the_nearest_spectators_Å": ["H22–H(l) 2.19", "H36–H(l) 2.30", "H21–H(l) 2.37"], "structure_Å": "Al1 0.00 0.00 5.73; C2 0.45 0.68 7.54; H3 0.46 -0.15 8.27; H4 -0.39 1.32 7.86; C5 1.77 1.48 7.65; H6 1.76 2.28 6.89; C7 1.92 2.14 9.03; H8 2.85 2.73 9.10; H9 1.93 1.38 9.82; H10 1.07 2.82 9.23; C11 2.97 0.58 7.37; H12 2.92 0.14 6.36; H13 3.02 -0.25 8.09; H14 3.92 1.13 7.43; C15 0.82 0.84 4.13; H16 0.94 0.11 3.31; H17 1.84 1.20 4.36; C18 -0.03 2.02 3.61; H19 0.37 2.36 2.64; C20 -0.01 3.21 4.57; H21 1.02 3.54 4.78; H22 -0.56 4.07 4.16; H23 -0.47 2.95 5.54; C24 -1.47 1.56 3.36; H25 -2.05 2.33 2.82; H26 -1.51 0.65 2.75; H27 -2.00 1.35 4.31; C28 -1.29 -1.51 5.62; H29 -0.71 -2.45 5.71; H30 -1.75 -1.55 4.61; C31 -2.42 -1.52 6.68; H32 -1.96 -1.44 7.68; C33 -3.22 -2.82 6.63; H34 -2.57 -3.69 6.80; H35 -4.02 -2.84 7.38; H36 -3.68 -2.94 5.64; C37 -3.35 -0.32 6.49; H38 -3.80 -0.33 5.48; H39 -4.17 -0.32 7.22; H40 -2.81 0.64 6.60; H(l) -2.54 4.74 3.51; H(l) -5.32 -3.90 4.34; H(l) 3.07 3.24 3.62"}, "notes": ["Al(CH3CH(CH2)CH3)3* is bound differently on the clean face (Al to 2 Al and 2 Ni; C to 1 Al), so the two faces' values are of unlike states."], "doubts": ["Some of these results are doubtful; see the notes after them."], "notes_on_the_results": {"doubts": ["On PET-MAD 7 of 56 starts of Al(CH3CH(CH2)CH3)3* broke up, so it may split where it reaches the slab, as most of those starts put it in a ready hole in the layer. Its state is only the lowest that stayed whole.", "In rev-vdW-DF2 3 of 5 starts of Al(CH3CH(CH2)CH3)3* on the clean face didn't stay as they were. The lowest of those became Al(CH3CH(CH2)CH3)2* + CH3CH(CH2)CH3*, 0.05 eV below the given state, which may be short-lived."]}, "run_times": ["a search for a fragment's layers with the learned potential PET-MAD (232 atoms): 5,653 s on 16 vCPUs (AMD EPYC).", "anneals by molecular dynamics, and relaxations with a learned potential, and not DFT (172 atoms): 41 s on one shared H100.", "relaxations with a learned potential, and not DFT, 2 runs (172 to 212 atoms): 1 to 7 s each on one shared H100.", "rev-vdW-DF2 relaxation of a slab in our DFT code, 10 runs (172 to 212 atoms): 333 to 2,291 s each on 16 vCPUs (AMD EPYC, Intel Xeon).", "rev-vdW-DF2 single point on a slab in our DFT code, with a search for lower electronic states, 4 runs (172 atoms): 52 to 1,320 s each on 16 vCPUs (AMD EPYC, Intel Xeon).", "a search for a fragment's poses with the learned potential PET-MAD (152 atoms): 2,747 s on 16 vCPUs (AMD EPYC).", "a search for a fragment's poses among spectators with the learned potential PET-MAD (212 atoms): 3,404 s on 16 vCPUs (Intel Xeon).", "a search for spectators' places around a held fragment with the learned potential PET-MAD (212 atoms): 525 s on 16 vCPUs (Intel Xeon).", "r²SCAN+rVV10 single point on a slab in our DFT code, with a search for lower electronic states, 2 runs (172 atoms): 421 to 1,105 s each on 16 vCPUs (AMD EPYC, Intel Xeon).", "optB88-vdW single point on a slab in our DFT code, with a search for lower electronic states, 2 runs (172 atoms): 106 to 216 s each on 16 vCPUs (AMD EPYC, Intel Xeon).", "RPBE single point on a slab in our DFT code, with a search for lower electronic states, 2 runs (172 atoms): 84 to 130 s each on 16 vCPUs (AMD EPYC, Intel Xeon).", "rev-vdW-DF2 single point on a slab in our DFT code, with a search for lower electronic states, 3 runs (172 to 212 atoms): 392 to 485 s each on 32 vCPUs (AMD EPYC, Intel Xeon).", "rev-vdW-DF2 force constants of an adsorbate by finite differences in our DFT code, 7 runs (212 atoms): 1,118 to 4,723 s each on 16 vCPUs (AMD EPYC, Intel Xeon).", "r²SCAN+rVV10 single point on a slab in our DFT code, with a search for lower electronic states, 2 runs (212 atoms): 247 to 504 s each on 32 vCPUs (AMD EPYC, Intel Xeon).", "optB88-vdW single point on a slab in our DFT code, with a search for lower electronic states, 2 runs (212 atoms): 81 to 103 s each on 32 vCPUs (AMD EPYC).", "RPBE single point on a slab in our DFT code, with a search for lower electronic states, 2 runs (212 atoms): 63 to 68 s each on 32 vCPUs (AMD EPYC).", "rev-vdW-DF2 relaxation with a molecule's height held in our DFT code, with the learned potential PET-MAD choosing the steps (212 atoms): 720 s on 16 vCPUs (Intel Xeon).", "a run of our DFT code that needed more memory (172 atoms): 245 s on 16 vCPUs (Intel Xeon)."]}